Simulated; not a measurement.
{"formula": "Sr3Cu2Sc2O5S2", "space_group": "I4/mmm", "property": "an insulator's gap by self-consistent GW, with excitons in the screening", "method": {"name": "QSGW with the vertex, starting from the crystal as relaxed in r²SCAN", "program": "VASP 6.6.1; our DFT code", "as_run": ["QSGW with the vertex, by VASP on top of our DFT code's G₀W₀, on the structure that r²SCAN relaxed in our DFT code, without spin–orbit coupling or phonons. Starting from HSE06, the levels and orbitals are iterated in both G and the screening, first plainly and then with the attraction between electrons and holes in the screening."], "in_general": "Quasiparticle self-consistent GW, with a vertex that adds the attraction between electrons and holes to its screening, and so removes most of plain QSGW's excess. A like method missed measured gaps by 0.3 eV on average over 101 crystals (Großmann and colleagues, 2025). Spin–orbit coupling and phonons, which both narrow gaps, are left out. Our DFT code calculates the first step and VASP the further cycles. Our own scripts extrapolate the first step in plane waves and k-points, add the cycles' change, corrected for their coarse mesh, and interpolate onto denser bands.", "caveats": ["The vertex's step is from 9 k-points, with 47 filled bands and 23 empty ones. The numerical error is about ±0.43 eV, its largest part from the vertex's bands and cycles.", "Where copper's filled d levels form the valence top the vertex makes the gap too narrow, by 0.2 eV in our one test and by 0.4 to 0.8 in two published ones."]}, "notes": ["QSGW with the vertex, by VASP on top of our DFT code's G₀W₀, on the structure that r²SCAN relaxed in our DFT code, without spin–orbit coupling or phonons. Starting from HSE06, the levels and orbitals are iterated in both G and the screening, first plainly and then with the attraction between electrons and holes in the screening.", "The attraction between electrons and holes makes the electrons screen more strongly, and that is what narrows the gap.", "Where copper's filled d levels form the valence top the vertex makes the gap too narrow, by 0.2 eV in our one test and by 0.4 to 0.8 in two published ones."], "structure": {"cell": {"a": 4.068, "c": 25.936}, "sites": [["Sr", "2a", 0, 0, 0], ["Sr", "4e", 0, 0, 0.1445], ["Cu", "4d", 0, 0.5, 0.25], ["Sc", "4e", 0, 0, 0.4237], ["O", "2b", 0, 0, 0.5], ["O", "8g", 0, 0.5, 0.0864], ["S", "4e", 0, 0, 0.3009]], "relaxed_in": "r²SCAN", "starting_structure": "a measured one from the Crystallography Open Database"}, "values": {"band_gap_by_QSGW_with_the_vertex_in_eV": null, "least_direct_gap_by_QSGW_with_the_vertex_in_eV": null}, "notes_on_the_results": {"notes": ["Band gap by QSGW with the vertex: not settled. It is roughly 3.5 eV, but the error is too large to count it.", "Between the two edge states HSE06 gives a gap of 3.10 eV, one step of GW from it gives 3.18, QSGW gives 3.80 and QSGW with the vertex gives 3.53."]}, "run_times": {"this_calculation": ["Our DFT code, G₀W₀@HSE06 quasiparticle energies with their ground state, 2 runs (14 atoms, 553 bands, 100 eV screening cutoff): 36 s (9 k-points) and 86 s (25 k-points) on 4 vCPUs (Intel Xeon).", "Our DFT code, G₀W₀@r²SCAN quasiparticle energies with their ground state, 3 runs (14 atoms, 2×2×2 k-mesh): from 10 s (553 bands, 100 eV screening cutoff) to 34 s (1,099 bands, 165 eV screening cutoff) on 4 vCPUs (AMD EPYC), summing to 60 s.", "Our DFT code, G₀W₀@r²SCAN quasiparticle energies with their ground state (14 atoms, 2×2×2 k-mesh, 2,109 bands, 260 eV screening cutoff): 37 s on 16 vCPUs (AMD EPYC).", "Our DFT code, r²SCAN single point with band energies (14 atoms, 49 k-points, bands at 7 k-points): 8 s on 4 vCPUs (Intel Xeon)."]}}